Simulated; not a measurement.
{"formula": "Cu2CdGeSeS3", "space_group": "Cm", "property": "piezoelectric response", "method": {"name": "r²SCAN, from the Berry phases and stresses of strained cells, the Born charges and the vibrations at Γ, at 0 K", "program": "dft", "known_error": "In our tests of r²SCAN on three crystals like wurtzite, d₃₃ was 2 to 20% from the measured one, and a soft crystal's coefficients, or those whose electrons' and atoms' parts largely cancel, can be much further off."}, "notes": ["The coefficients are the independent ones of one domain, in Voigt's notation, with x along a and y in the plane of a and b. e is for a held strain, and d for a free crystal.", "The remaining notes are on the crystal's structure and ground state.", "r²SCAN puts Cu's and Ag's filled d levels too high, so such a compound's gap is typically 0.6 to 1.1 eV too narrow, and can close."], "values": {"largest_longitudinal_e_C_per_m2": 0.27, "largest_longitudinal_d_pC_per_N": 3.4, "largest_shear_d_pC_per_N": 6.6, "size_of_hydrostatic_d_pC_per_N": 0.6, "largest_longitudinal_g_mV_m_per_N": 32.5, "largest_thickness_coupling_k2_percent": 0.6, "largest_shear_thickness_coupling_k2_percent": 1.6, "largest_clamped_film_e31f_C_per_m2": 0.23, "largest_harvesting_figure_GPa": 0.5, "e_C_per_m2": {"e11": 0.02, "e12": -0.01, "e13": -0.02, "e15": 0.25, "e24": -0.2, "e26": -0.02, "e31": 0.16, "e32": -0.09, "e33": 0.07, "e35": 0.0}, "d_pC_per_N": {"d11": 0.4, "d12": -0.1, "d13": -0.3, "d15": 6.5, "d24": -5.1, "d26": -1.0, "d31": 1.2, "d32": -1.8, "d33": 1.2, "d35": 0.1}, "elastic_constants_GPa": {"C11": 127, "C12": 40.8, "C13": 60.3, "C22": 121, "C23": 62.4, "C33": 91.4, "C44": 38.7, "C55": 38.2, "C66": 17.3, "C15": -0.9, "C25": 0.5, "C35": -0.3, "C46": -0.2}}, "structure": {"cell": {"a": 7.872, "b": 7.862, "c": 6.581, "beta": 126.17}, "sites": [["Cu", "4b", 0, 0.2353, 0], ["Cd", "2a", 0.4909, 0, 0.4775], ["Ge", "2a", 0.9838, 0, 0.4829], ["Se", "2a", 0.3571, 0, 0.762], ["S", "2a", 0.8914, 0, 0.7488], ["S", "4b", 0.3561, 0.2743, 0.2184]], "relaxed_in": "r²SCAN", "starting_structure": "a calculated one from the Open Quantum Materials Database"}, "ground_state": {"method": "r²SCAN", "program": "dft", "energy_above_hull_meV_per_atom": 14, "magnetic_order": "none"}, "notes_on_the_results": {"notes": ["The longitudinal e is largest in size along (x, y, z) = (0.80, 0.00, 0.60), at +0.27 C/m². Of that, −0.63 comes from the electrons with the atoms held, and +0.90 from the atoms' shifts.", "A plate's most nearly longitudinal thickness vibration has a coupling k² of up to 0.6%, with the plate's normal along (x, y, z) = (0.78, 0.00, 0.62). Along it, the static permittivity with the cell held is 11.6, and the stiffness against stretching is 125 GPa. A shear thickness vibration's k² is up to 1.6%, with the normal along (x, y, z) = (−1.00, 0.00, 0.03). Its motion is along (x, y, z) = (0.04, 0.00, 1.00), with an e of 0.25 C/m² in size and a stiffness at zero field of 38.2 GPa. The static permittivity along that normal is 11.7.", "In a film that its substrate holds in the plane, the transverse coefficient e₃₁,f, which is the charge on its faces for a stretch in the plane, is up to 0.23 C/m² in size, with the film's normal along (x, y, z) = (0.69, 0.73, 0.00). With that normal, e₃₁,f is +0.23 C/m² for a stretch along (x, y, z) = (0.53, −0.50, 0.69), against −0.22 for one across that. Of the +0.23, −0.65 comes from the electrons with the atoms held, and +0.88 from the atoms' shifts. The harvesting figure e₃₁,f²/ε is up to 0.5 GPa, with the normal along (x, y, z) = (0.69, 0.73, 0.00), where the film's relative permittivity is 11.7.", "In size, the largest longitudinal d is 3.4 pC/N, along (x, y, z) = (0.80, 0.00, 0.60). The largest voltage coefficient g of a plate with electrodes on its faces, which is d over the free crystal's permittivity, both along its normal, is 32.5 mV m/N, along (x, y, z) = (0.79, 0.00, 0.61). The largest shear coefficient of any cut is 6.6 pC/N in size, with the field along (x, y, z) = (−1.00, 0.00, 0.04), and the shear in a plane that contains the field. The hydrostatic coefficient, which is the polarisation that an equal pressure on all sides gives, is 0.6 pC/N in size."]}, "run_times": {"this_property": ["r²SCAN DFPT Γ-point phonons, permittivity and Born charges with their ground state (8 atoms, 245 k-points, 245-point k-mesh for the density and further k-points of its own for the field's response): 5.5 min on 4 vCPUs (AMD EPYC 9R45).", "r²SCAN single point with Berry-phase polarisation, 5 runs (8 atoms, 448 k-points): 98 s to 1.9 min each on 4 vCPUs (AMD EPYC), summing to 8.9 min.", "r²SCAN single point with Berry-phase polarisation, 4 runs (8 atoms, 448 k-points): 37 to 45 s each on 16 vCPUs (AMD EPYC), summing to 2.8 min.", "Together these used 1.7 vCPU-hours."]}}